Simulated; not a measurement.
{"formula": "TiTaCo", "space_group": "Fmmm", "property": "magnetic moments under pressure", "method": {"name": "r²SCAN, from cells of slightly less and more volume with the shape and atoms relaxed, at 0 K", "program": "dft", "known_error": "In our tests of r²SCAN on three strongly magnetic metals, the net moment's fall with pressure was within 12% of the measured one in two of them, but three times too small in YFe₂, and in 29 crystals whose d ln m/d ln V was 1 or more, another meta-GGA found no magnetic order in half, and typically differed by a factor of two in the rest."}, "notes": ["The values leave out spin–orbit coupling.", "The remaining notes are on the crystal's structure and ground state.", "r²SCAN puts the magnetic metals Cr, Fe and Co too low in energy beside many of their compounds, so one that has been made can seem unstable, most of all where that element is among its competing phases."], "caution": "Some of these results are doubtful; see the notes after them.", "structure": {"cell": {"a": 5.038, "b": 8.389, "c": 8.493}, "sites": [["Ti", "8i", 0, 0, 0.1657], ["Ta", "8h", 0, 0.3366, 0], ["Co", "8f", 0.25, 0.25, 0.25]], "relaxed_in": "r²SCAN", "starting_structure": "a calculated one from the Alexandria database"}, "values": {"log_moment_slope_with_log_volume": null, "hydrostatic_bulk_modulus_GPa": 181}, "ground_state": {"method": "r²SCAN", "program": "dft", "energy_above_hull_meV_per_atom": 109, "magnetic_order": "ferromagnetic", "kind_of_order_is_decided_in_this_method": false}, "notes_on_the_results": {"notes": ["With 2% less and more volume (steps of 0.02 in ln V), and the shape and atoms relaxed, in the same magnetic order, the pressure changes by +3.81 and −3.43 GPa, which is a bulk modulus of 181 GPa. Each 1% of volume changes a by 0.37%, b by 0.53% and c by 0.10%.", "The integral of the spin density's size, which is 0.18 μB per atom, changes by −13.22% when squeezed and by +24.19% when stretched. Those make no single slope, as where the spin state changes. The squeezed side alone gives a d ln m/d ln V of 6.61 and the stretched side 12.10, and neither counts as a result.", "The remaining notes are on the crystal's structure and ground state.", "The magnetic order is undecided, since the lowest states are too close to rank with confidence. DFT often gives a metal weak moments that the real one lacks, so this one's may not be real."]}, "run_times": {"this_property": ["r²SCAN relaxation in a fixed cell, 6 runs (6 atoms, 10×10×10 k-mesh, spin-polarised): from 16 s (2 steps) to 45 s (3 steps) on 16 vCPUs, summing to 3.2 min."]}}